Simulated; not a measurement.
{"formula": "BaSrCa2Zn", "space_group": "P4/mmm", "property": "orbital make-up of the electronic states", "method": {"name": "r²SCAN, with Löwdin's projections of the states", "program": "our DFT code", "known_error": "In our tests on 61 crystals, our DFT code and VASP agreed within 0.05 eV on a centre and 1 point on a share nine times in ten, but another choice of orbitals often changes a share by 10 to 60% of itself, and typically moves a centre by 0.1 eV, or by 0.3 for an early metal's d and 0.7 for a metal's p."}, "notes": ["Our DFT code projects the states on free atoms' orbitals, made orthogonal by Löwdin's method, and our own script averages over energy, so counts and shares are approximate.", "The remaining notes are on the crystal's structure and ground state.", "r²SCAN can give a metal moments that are too large, or that the real one lacks, and can choose the wrong order."], "structure": {"cell": {"a": 6.021, "c": 6.257}, "sites": [["Ba", "1a", 0, 0, 0], ["Sr", "1c", 0.5, 0.5, 0], ["Ca", "2e", 0, 0.5, 0.5], ["Zn", "1d", 0.5, 0.5, 0.5]], "relaxed_in": "r²SCAN", "starting_structure": "a calculated one from the Alexandria database"}, "values": {"filled_shells": null, "shares_at_the_fermi_level_percent": null}, "ground_state": {"method": "r²SCAN", "program": "our DFT code", "energy_above_hull_meV_per_atom": 69, "magnetic_order": "ferromagnetic", "kind_of_order_is_decided_in_this_method": false}, "notes_on_the_results": {"notes": ["A run for this analysis departs from the ground state's: a moment differs by 0.16 μB. So one of the two isn't converged, or they are in different states. For that reason its figures, which follow, don't count as the crystal's values. Filled states per atom, of the shells that this analysis covers, with their centre, and in brackets their mean energies around the 10% and the 90% mark: Ba 5p, 6.0 electrons at −14.80 eV (−14.82 to −14.78); Zn 3d, 10.0 electrons at −7.41 eV (−7.45 to −7.38). Energies are from the Fermi level, and states are counted down to −17 eV. A shell may have gaps between its marks, and a little weight in a distant band can pull either one far out.", "A run for this analysis departs from the ground state's: a moment differs by 0.16 μB. So one of the two isn't converged, or they are in different states. For that reason its figures, which follow, don't count as the crystal's values. States at the Fermi level, per eV and per atom of each element: Ba 5d 1.513, Sr 4d 0.646, Ca 3d 0.558 and Zn 3d 0.004. So the states there are 33% Ba 5d, 14% Sr 4d, 24% Ca 3d and 29% in other orbitals. The d shells of Ba, Sr and Ca are wide enough to take in part of their neighbours' states, so their shares can be too high. All the states, of both spins, per eV and atom: 0.923 at the Fermi level. Below it they average 1.068 over 0.3 eV and 0.745 over 1.5 eV, and above it 1.230 and 1.370. Within 1.5 eV of the Fermi level, and averaged over about 0.1 eV, that density is highest (1.80) at +1.15 eV. It is lowest (0.49) at the lower end of that range."]}, "run_times": {"this_property": ["Our DFT code, r²SCAN single point with density of states, 8 runs (5 atoms, 11×11×11 k-mesh for the density of states, spin-polarised): from 25 s (6×6×6 k-mesh) to 47 s (9×9×9 k-mesh) on 16 vCPUs (AMD EPYC), summing to 5.0 min.", "Of these, the runs added for the analysis of the shells (methods run: r²SCAN) used 42 vCPU-minutes.", "Of these, the runs added for the analysis of the Fermi level (methods run: r²SCAN) used 38 vCPU-minutes.", "A calculation may also rest on runs that weren't added for it."]}}